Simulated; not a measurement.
{"formula": "FeCo2Ni9", "space_group": "P4/mmm", "property": "optical response and colour of a metal", "method": {"name": "r²SCAN", "program": "dft", "known_error": "In our tests on 21 metals, its reflectance near 633 nm missed the measured one by 4 percentage points in the median, but by 19 to 28 in copper, TiN and AuAl₂, and in an earlier test by 38 in VN."}, "notes": ["The spectrum is that of independent particles, without local fields or spin–orbit coupling. The free electrons' damping isn't calculated, but taken as 0.1 eV. The transitions between bands are smeared by 0.1 eV, and their lifetimes, which would smooth peaks and dips, are left out.", "A reflectance is a flat surface's at normal incidence, and the colour is that of its mirror reflection in daylight. They and ε are means over polarisations. The film is free-standing and has that mean ε, and the sunlight is AM1.5G. The sphere is far smaller than the wavelength, and a value for a range is a mean over photon energy.", "These are the figures of the magnetic order that is given, and can change much with that order. The plasma energy and colour can be far off if the moments are false.", "The lowest plasmon is taken as the first energy at which ε₁ rises through zero with an ε₂ under 2, or under 5 if that zero is sharp. The strongest peak of energy loss can lie far higher. Over 8 eV ε₁ often grazes zero, so the plasmon can be many eV wide, and another zero could have counted. Its energy hasn't been tested against measurement.", "The remaining notes are on the crystal's structure and ground state.", "r²SCAN puts the magnetic metals Cr, Fe and Co too low in energy beside many of their compounds, so one that has been made can seem unstable, most of all where that element is among its competing phases.", "r²SCAN can give a metal moments that are too large, or that the real one lacks, and can choose the wrong order."], "values": {"unscreened_plasma_energy_of_free_electrons_eV": 6.79, "least_unscreened_plasma_energy_over_polarisations_eV": 6.56, "polarisation_of_plasmon_and_onset": "none, as they are those of the mean ε", "lowest_plasmon_eV": 11.5, "interband_onset_eV": null, "reflectance_percent": {"450 nm": 66, "550 nm": 67, "633 nm": 68, "650 nm": 68}, "permittivity_at_633_nm": {"ε1": -13, "ε2": 27}, "interband_ε2": {"0.5 eV": 37, "0.75 eV": 34, "1 eV": 33, "1.25 eV": 34, "1.5 eV": 33, "2 eV": 26, "3 eV": 14, "5 eV": 4.1}, "plasmonic_quality_−ε1/ε2_at_633_nm": 0.47, "colour_CIELAB": {"L*": 86, "a*": 1, "b*": 1, "C*": 1}, "sunlight_absorbed_by_an_opaque_piece_percent": 29, "daylight_through_a_10_nm_film_percent": 17, "width_of_hyperbolic_range_eV": 0.0, "absorption_of_a_small_sphere_in_water_um2_per_um3": {"400 to 700 nm": 12, "700 to 1350 nm": 3.8}, "mean_interband_ε2_from_800_to_2500_nm": 34}, "structure": {"cell": {"a": 3.478, "c": 10.621}, "sites": [["Fe", "1a", 0, 0, 0], ["Co", "2g", 0, 0, 0.3337], ["Ni", "1c", 0.5, 0.5, 0], ["Ni", "2e", 0, 0.5, 0.5], ["Ni", "2h", 0.5, 0.5, 0.3336], ["Ni", "4i", 0, 0.5, 0.1669]], "relaxed_in": "r²SCAN", "starting_structure": "a calculated one from the Alexandria database"}, "ground_state": {"method": "r²SCAN", "program": "dft", "energy_above_hull_meV_per_atom": 23, "magnetic_order": "ferromagnetic"}, "notes_on_the_results": {"notes": ["The free electrons' plasma energy is 6.79 eV (6.9 across c and 6.6 along c). The mean ε₁ first rises through zero at 10.30 eV, but with an ε₂ of 2.2 that is too damped to count as a plasmon. With such a loss a zero counts only if its width is under a fifth of its energy, and this one's width is 6.88 eV. The lowest zero that is sharp, or has little loss, is the plasmon at 11.50 eV.", "Up to 8 eV, the mean ε₂ of the transitions between bands has a local peak of 5.9 at 6.4 eV. It is already over 1 at 0.3 eV, the lowest energy that is looked at, so no onset is given. A clear window, in which it stays under 1 just above the plasmon, is looked for only where the plasmon lies under 5 eV.", "At 633 nm, depending on the polarisation, it reflects 66% across c and 72% along c, a contrast of 5 points by the unrounded values.", "Between 0.5 and 5 eV, a small sphere of it in water absorbs with its most prominent peak at 4.97 eV, where its cross-section for each volume is 120 μm² per μm³ and ε is −2.4 + 4.0i. The sphere's plasmon needs ε₁ near −3.5 and a small ε₂."]}, "run_times": {"this_property": ["r²SCAN single point with independent-particle optics (12 atoms, 726 k-points, 363-point k-mesh for the optics, 219 bands, k·p interpolation between the k-points, spin-polarised): 68 s on 16 vCPUs (AMD EPYC)."]}}